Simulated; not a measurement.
{"formula": "Al4CO4", "space_group": "Cmc2_1", "property": "a calculation that gave no result", "of": {"calculation": "a search for hops corrected by DFT", "settings": {"ion": "Al", "by": "vacancy", "directions": 1}}, "method": {"name": "a search for hops corrected by DFT, for the crystal as relaxed in r²SCAN", "program": "UPET 0.3.1, and the DFT code"}, "notes": ["The remaining notes are on the crystal's structure and ground state.", "The gap in r²SCAN is typically 20 to 30% too narrow, by our tests."], "structure": {"cell": {"a": 5.737, "b": 8.538, "c": 9.095}, "sites": [["Al", "4a", 0, 0.0619, 0], ["Al", "4a", 0, 0.3986, 0.0804], ["Al", "8b", 0.2288, 0.3359, 0.7904], ["C", "4a", 0, 0.1952, 0.1747], ["O", "4a", 0, 0.1952, 0.8448], ["O", "4a", 0, 0.4419, 0.7008], ["O", "8b", 0.2449, 0.0652, 0.4661]], "relaxed_in": "r²SCAN", "starting_structure": "a measured one from the Crystallography Open Database"}, "ground_state": {"method": "r²SCAN", "program": "dft", "energy_above_hull_meV_per_atom": 0, "magnetic_order": "none"}, "notes_on_the_results": {"notes": ["No barrier is given for Al by vacancies, since DFT didn't settle the saddle in 10 steps from the learned potential's structure. The search ran in the learned potential PET-MAD, in a supercell of 54 atoms that repeats every 8.5 Å, with the crystal's lattice held. The vacancy is made by removing Al³⁺, against a uniform background charge. A real vacancy may take a lower charge than that. As the potential relaxes it in this supercell, without DFT, the vacancy is lowest at Al3. It is 0.39 eV higher at Al1 (1 atom of C has moved 1.1 Å) and 1.27 eV higher at Al2. In r²SCAN, Al3 is the lowest, and Al1 is 0.75 eV higher. As DFT relaxed Al1, an atom moved 0.8 Å, so its energy may be another form's. Energies are counted from the vacancy's lowest form, and the potential's values, in the same supercell, are in brackets. Those come from structures that the potential relaxed and DFT didn't. The vacancy's hops calculated in r²SCAN are one from Al3 to Al1, of 3.13 Å, with its saddle at 1.03 eV (1.78); one from Al3 to Al3, of 2.63 Å along a, at 1.90 eV (1.17). DFT's steps broke off before they had settled the saddle at 1.90 eV, so that energy is only the last step's, and is no result. The potential's own energies, on structures that it relaxed and DFT didn't, give 1.78 eV in this supercell. Taken as they stand, DFT's give a path along a at 1.90 eV. That figure comes from a run that broke down, so it is no result. The potential's own figures are also in doubt, since the vacancy's forms shift against each other by 1.03 eV between supercells of 54 and 324 atoms. Within one search, any second potential only recalculates the energies, with no atom moved, and its figures aren't given here."]}, "run_times": {"this_calculation": ["The learned potential PET-MAD, relaxations and nudged elastic bands for a vacancy's hops (53 atoms, at least 9 paths, minima and saddles relaxed again with 323 atoms): 26 min on 16 vCPUs (AMD EPYC).", "The learned potential PET-MAD, finite-difference Hessian to precondition DFT's steps, 4 runs (53 atoms): 57 to 59 s each on 4 vCPUs (AMD EPYC), summing to 3.9 min.", "r²SCAN single point, 27 runs (53 atoms, 1 k-point, charged cell): 18 to 27 s each on 4 vCPUs (Intel Xeon), summing to 9.8 min.", "Together these used 7.8 vCPU-hours."]}}